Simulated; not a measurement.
{"material": "perovskite SrTiO₃ with 3 Sn for Ti in 8 formula units, with its cations in a quasi-random order, stress-free", "wanted": "its permittivity, soft modes and gap, as a capacitor's dielectric", "series": ["perovskite SrTiO₃ with 3 M for Ti in 8 formula units, with its cations in a quasi-random order, stress-free: M changes", "perovskite SrTiO₃ with n times 1 Sn for Ti, with its cations in a quasi-random order, stress-free: the share changes", "perovskite ATiO₃ with 3 Sn for Ti in 8 formula units, with its cations in a quasi-random order, stress-free: A changes"], "method": "Plane-wave PAW DFT in VASP 6.6.1 (a patched build, r10), at 0 K and without spin, in a neutral periodic cell, Sr₈Ti₅Sn₃O₂₄. It has a cutoff of 600 eV, mostly the GW potentials, a correction for Pulay stress, and 8 k-points, moved a quarter of a step off Γ. Its cations' order is the one in that cell whose pair correlations are nearest to a random alloy's. The learned potential PET-MAD searched for distortions from 34 shaken starts, and PBEsol relaxed its lowest minimum. As the cell repeats, its added Sn atoms form endless sheets of sites under 4 Å apart. Each functional relaxed the atoms and the lattice itself, and went on downhill wherever a vibration at Γ was unstable, alone or with a strain, whose stiffness was taken from the learned potential. So only distortions with this cell's period were tried. Force constants are by central differences: along all 117 directions in PBEsol, and along the soft and polar ones (23 in r²SCAN+rVV10 and 26 in the LDA) in the others, with PBEsol's between the rest. Optical permittivities and Born charges are by perturbation theory, which VASP doesn't have for meta-GGAs. So each permittivity that is labelled r²SCAN+rVV10 has that functional's structure and forces, but PBEsol's optical part and Born charges on that structure. For fields of 1 MV/cm, the atoms are relaxed at fixed strain under the field's forces on their zero-field Born charges, with the symmetry that the field leaves. Gaps are on a finer mesh through Γ. A hybrid's is for the r²SCAN+rVV10 structure, as PBEsol's gap there plus the hybrid's change from it on a coarse mesh. The dielectric-dependent hybrid is PBE0 with its share of exact exchange set to 1 over PBEsol's mean optical permittivity there.", "definitions": "Permittivities are relative and at fixed strain, for one domain with classical ions at 0 K, and have no part from moving walls, hopping defects or carriers. a, b and c are the conventional axes of the ideal perovskite structure, as this cell deforms them. Where it shears them, values along a, b and c are along the three perpendicular directions that lie nearest to them. A mean is a third of the trace. A numerical range is for every force constant being 0.1 eV/Å² stiffer or softer, and a permittivity is given as over a value where a direction that carries a dipole is too flat to resolve. The permittivity between two fields is the change in electric displacement over the change in field, each applied to the relaxed cell. An axis's soft mode is the lowest transverse vibration that gives at least a tenth of the ions' permittivity along it, or else the one that gives most. Where several give about a tenth, a slight change in the forces can change which that is. A negative frequency is an imaginary one. A polar distortion is one that allows a polarisation which the ions on their ideal sites wouldn't, and may be only a dopant's off-centring. Shifts are from the nearest ideal sites, less the anions' mean shift. Their polarisation has no part from the electrons, and includes that of the atoms that move around a dopant or vacancy, which isn't ferroelectricity. Space groups hold within 0.012 Å, and coordinations are Hoppe's effective ones. A cell's framework is the bonds of the cations on Ti's sites, up to 1.3 times each one's mean length. The cell counts as its phase while it keeps most of the ideal framework's bonds, gains few others, and keeps roughly its shape, so it may be tilted, distorted, or rebuilt around a dopant.", "known_errors": ["Against measurements, where the first method is judged by marks that were set beforehand. In these checks alone, a cell with any polar distortion counts as having a 1/ε of 0, since none of the measured crystals is ferroelectric.", "1/ε of titanates and KTaO₃ at room temperature, in r²SCAN+rVV10, PBEsol and the LDA: 5 values are off by a mean 46%, 61% and 32%, or with signs −43%, −61% and −12% (mark 20%). That misses. Scored again afterwards, with each polar cell's own permittivity: 5 values are off by a mean 36%, 42% and 32%, or with signs −33%, −41% and −12%.", "1/ε of rutile, titanates and BaZrO₃ under 50 K, in r²SCAN+rVV10, PBEsol and the LDA: 6 values are off by a mean 32%, 49% and 31%, or with signs −27%, −49% and −2.7% (mark 20%). That misses.", "1/ε between undoped oxides or their axes, in r²SCAN+rVV10, PBEsol and the LDA: 20 changes are off by 23%, 24% and 26% of their mean size (mark 50%); the sign is right in 20, 20 and 20 of 20 (mark 80%). That passes. Scored again afterwards, with each polar cell's own permittivity: 20 changes are off by 24%, 26% and 26% of their mean size; the sign is right in 20, 19 and 20 of 20.", "1/ε with doping or alloying, in rutile, perovskites and MgO, where Al in rutile has only a sign, in r²SCAN+rVV10, PBEsol and the LDA: 7 changes are off by 132%, 122% and 136% of their mean size (mark 50%); the sign is right in 8, 5 and 7 of 10 (mark 80%). That misses. Scored again afterwards, with each polar cell's own permittivity: 7 changes are off by 62%, 72% and 63% of their mean size; the sign is right in 8, 6 and 7 of 10.", "Whether a crystal, alloy or strained film is ferroelectric when cold, in r²SCAN+rVV10, PBEsol and the LDA: it's right in 17, 15 and 17 of 19 (mark 80%). That passes.", "SrTiO₃'s permittivity between ±1 MV/cm at room temperature, from a fit that is probably extrapolated, and which of two directions in rutile a field lowers more, in r²SCAN+rVV10, PBEsol and the LDA: 1 value is off by 39%, 54% and 17%, or with signs 39%, 54% and 17% (mark 30%); the sign is right in 1, 1 and 1 of 1 (mark 100%). That misses.", "Undoped oxides' soft modes at room temperature, in r²SCAN+rVV10, PBEsol and the LDA: 11 values are off by a mean 17%, 27% and 15%, or with signs −14%, −27% and −9% (mark 15%). That misses.", "Undoped oxides' lattice constants at room temperature, in r²SCAN+rVV10, PBEsol and the LDA: 12 values are off by a mean 0.2%, 0.3% and 1.2%, or with signs −0.2%, −0.3% and −1.2% (mark 0.5%). That passes.", "Undoped oxides' optical permittivity, which for the first method is PBEsol's on its structure, in r²SCAN+rVV10, PBEsol and the LDA: 7 values are off by a mean 15%, 16% and 15%, or with signs 15%, 16% and 15% (mark 10%). That misses.", "Undoped oxides' gaps, mostly optical ones, in HSE06, the dielectric-dependent hybrid, r²SCAN+rVV10, PBEsol and the LDA: 18 values are off by a mean 8%, 6%, 29%, 42% and 40%, or with signs −2.6%, 3.0%, −29%, −42% and −40% (mark 10%); 11 changes are off by 38%, 20%, 38%, 48% and 43% of their mean size (mark 50%); the sign is right in 10, 11, 10, 9 and 10 of 11 (mark 80%). That passes.", "Undoped SrTiO₃ is slightly ferroelectric here in r²SCAN+rVV10 and PBEsol, but not in the LDA, so a change that undoes this can raise its permittivity. The real crystal isn't polar even when cold, because of its ions' quantum motion, which is left out here.", "A ferroelectric cell's permittivity is that of one frozen domain. So a dopant or strain that makes it more polar can lower it here, and yet raise it at room temperature, by bringing the Curie point nearer. No such permittivity has a check against measurements.", "A finer k-mesh moved a soft mode's force constant by up to 0.1 eV/Å² in rutile, anatase and SrTiO₃, which is about 3% of a permittivity of 100, and 30% of one of 1,000. Equivalent axes can differ by as much. Four cases were repeated whole on finer meshes, which moved their gaps by under 1%.", "In the first 63 repeats in Quantum ESPRESSO, with other potentials, PBEsol's 1/ε differed by a median 3%. Soft crystals differed more: KTaO₃'s permittivity was about 330 here and 2,500 there, and BaO's 109 and 75.", "A doped cell is one arrangement, and not an average over them. So the arrangement, and the cell's shape, can decide the sign of a change, and of a trend with the share.", "The learned potential slightly favours polar forms. Of the first 135 cells that were searched again from another seed, two ended lower, by 1 and 4 meV per formula unit. "], "doubts": ["Some of these results are doubtful; see the notes after them."], "static_permittivity_along_a_b_c": {"r²SCAN+rVV10": [111, 124, 43.6], "PBEsol": [84.0, 91.6, 46.4], "LDA": [208, 245, 88.1]}, "mean_static_permittivity": {"r²SCAN+rVV10": 92.9, "PBEsol": 74.0, "LDA": 180}, "principal_static_permittivities": {"r²SCAN+rVV10": [43.5, 99.6, 135], "PBEsol": [45.6, 79.4, 97.0], "LDA": [83.4, 209, 248]}, "optical_permittivity_along_a_b_c": {"PBEsol on the r²SCAN+rVV10 structure": [5.31, 5.32, 5.22], "PBEsol": [5.28, 5.29, 5.21], "LDA": [5.36, 5.36, 5.25]}, "along b (the most polarisable axis in PBEsol)": {"static_permittivity's_numerical_range": {"r²SCAN+rVV10": [113, "no upper bound"], "PBEsol": [85.1, "no upper bound"], "LDA": [206, "no upper bound"]}, "permittivity_between_fields_of_±1_MV_per_cm": {"r²SCAN+rVV10": 141, "PBEsol": 153, "LDA": 127}, "polarisation_gained_in_each_field_uC_per_cm2": {"r²SCAN+rVV10": [6.07, 18.76], "PBEsol": [5.42, 21.46], "LDA": [7.82, 14.41]}, "energy_stored_in_each_field_J_per_cm3": {"r²SCAN+rVV10": [2.6, 3.05], "PBEsol": [2.44, 3.81], "LDA": [3.11, 3.16]}}, "soft_mode_along_a_b_c_per_cm": {"r²SCAN+rVV10": [94, 91, 141], "PBEsol": [90, 112, 214], "LDA": [60, 60, 87]}, "its_share_of_the_ions'_permittivity": {"r²SCAN+rVV10": [0.12, 0.45, 0.15], "PBEsol": [0.16, 0.13, 0.33], "LDA": [0.11, 0.33, 0.14]}, "the_cell's_lowest_and_highest_optical_vibration_per_cm": {"PBEsol": [37, 788]}, "gap_eV": {"r²SCAN+rVV10": 2.58, "PBEsol": 2.27, "LDA": 2.08, "HSE06": 3.71, "dielectric-dependent hybrid": 3.9}, "dielectric-dependent_hybrid's_share_of_exact_exchange": 0.189, "space_group": {"r²SCAN+rVV10": "P1, with a polar distortion", "PBEsol": "P1, with a polar distortion", "LDA": "P1, with a polar distortion"}, "a_b_c_A": {"r²SCAN+rVV10": [3.938, 3.939, 3.974], "PBEsol": [3.939, 3.94, 3.968], "LDA": [3.897, 3.899, 3.935]}, "angles_deg": {"r²SCAN+rVV10": [90.2, 89.8, 89.9], "PBEsol": [90.2, 89.8, 89.9], "LDA": [90.2, 89.7, 89.8]}, "volume_per_formula_unit_A3": {"r²SCAN+rVV10": 61.65, "PBEsol": 61.59, "LDA": 59.77}, "mean_polar_shift_of_Ti_along_a_b_c_A": {"r²SCAN+rVV10": [-0.041, 0.04, 0.033], "PBEsol": [-0.054, 0.052, 0.036], "LDA": [-0.022, 0.019, 0.019]}, "polarisation_of_the_ions'_shifts_by_formal_charges_uC_per_cm2": {"r²SCAN+rVV10": 6.8, "PBEsol": 8.8, "LDA": 3.8}, "mean_angle_at_the_anions_that_join_octahedra_deg": {"r²SCAN+rVV10": 166.9, "PBEsol": 165.0, "LDA": 165.2}, "what_explains_them_in_r²SCAN+rVV10": {"by_element": {"Sr": {"mean_bond_A": 2.724, "shortest_bond_A": 2.506, "coordination": 10.4, "largest_shift_A": 0.12, "mean_PBEsol_born_charge_along_a_b_c_e": [2.51, 2.51, 2.6]}, "Sn": {"mean_bond_A": 2.037, "shortest_bond_A": 2.014, "coordination": 6.0, "largest_shift_A": 0.02, "mean_PBEsol_born_charge_along_a_b_c_e": [4.52, 4.52, 5.16]}, "Ti": {"mean_bond_A": 1.955, "shortest_bond_A": 1.884, "coordination": 5.8, "largest_shift_A": 0.09, "mean_PBEsol_born_charge_along_a_b_c_e": [6.65, 6.66, 6.1]}, "O": {"largest_shift_A": 0.45, "mean_PBEsol_born_charge_along_a_b_c_e": [-2.79, -2.79, -2.78]}}, "framework's_bonds": {"ideal": 48, "lost": 0, "new": 0}, "valence_edge": {"over_the_mean_potential_at_the_oxygen_cores_eV": 122.04, "elements'_shares": {"O": 0.98}}, "conduction_edge": {"over_the_mean_potential_at_the_oxygen_cores_eV": 124.61, "elements'_shares": {"Ti": 0.93, "O": 0.05}}}, "changes": {"from": "perovskite SrTiO₃, stress-free", "1000 over the mean static permittivity": {"r²SCAN+rVV10": 9.3, "PBEsol": 10.4, "LDA": 4.1, "methods_agree_on_the_sign": "yes"}, "the permittivity between fields of ±1 MV/cm along the most polarisable axis": {"r²SCAN+rVV10": -98.0, "PBEsol": -114.0, "LDA": -68.0, "methods_agree_on_the_sign": "yes"}, "the gap, in eV": {"r²SCAN+rVV10": 0.2, "PBEsol": 0.15, "LDA": 0.1, "HSE06": 0.22, "dielectric-dependent hybrid": 0.48, "methods_agree_on_the_sign": "yes"}}, "r²SCAN+rVV10_structure": {"cell_A": [[7.876, 0.005, 0.012], [0.005, 7.878, -0.011], [0.012, -0.011, 7.949]], "fractional_positions": {"Sr": "0.9992 0.0024 0.9943; 0.0009 0.9961 0.5143; 0.0003 0.5065 0.9929; 0.0054 0.5044 0.5124; 0.4917 0.9988 0.9897; 0.4968 0.9966 0.5095; 0.4943 0.5062 0.9882; 0.4983 0.5017 0.5075", "Sn": "0.2504 0.2501 0.2500; 0.7505 0.2497 0.2503; 0.7498 0.7496 0.2496", "Ti": "0.2440 0.2534 0.7493; 0.2494 0.7503 0.2584; 0.2467 0.7531 0.7572; 0.7434 0.2560 0.7504; 0.7467 0.7560 0.7505", "O": "0.2334 0.2433 0.9921; 0.0010 0.1965 0.2684; 0.2948 0.9930 0.2526; 0.2713 0.2548 0.5070; 0.0040 0.2569 0.7323; 0.2432 0.9977 0.7438; 0.2568 0.7538 0.9939; 0.0068 0.7935 0.2411; 0.2058 0.5065 0.2442; 0.2442 0.7453 0.4985; 0.0025 0.7395 0.7540; 0.2602 0.4993 0.7527; 0.7728 0.2660 0.9922; 0.5004 0.3026 0.2313; 0.6988 0.9993 0.2287; 0.7322 0.2293 0.5080; 0.5026 0.2401 0.7676; 0.7607 0.9961 0.7670; 0.7449 0.7284 0.9919; 0.4933 0.7056 0.2551; 0.8022 0.4998 0.2703; 0.7568 0.7673 0.5070; 0.5009 0.7572 0.7429; 0.7425 0.4974 0.7330"}}, "notes_on_the_results": {"doubts": ["In r²SCAN+rVV10, PBEsol and the LDA a vibration that carries a dipole is so soft that the static permittivity along b (the most polarisable axis in PBEsol) is uncertain by more than 20%.", "The functionals differ more than twofold on the static permittivity along b (the most polarisable axis in PBEsol).", "The functionals differ more than twofold on the polarisation of its ions' shifts, so their static permittivities are for different states.", "In r²SCAN+rVV10, PBEsol and the LDA a field of 1 MV/cm seems to switch the cell to another polarisation or form, which may even lie slightly lower, so the permittivity between the fields includes that jump, and may not be reversible.", "In r²SCAN+rVV10, PBEsol and the LDA the cell is polar, so its permittivity may be a frozen ferroelectric's, and far from that at room temperature."]}, "run_times": ["a search with the learned potential PET-MAD, 3 runs (20 to 40 atoms): 63 to 255 s each on 16 vCPUs (AMD EPYC, Intel Xeon).", "PBEsol relaxation in VASP, 2 runs (40 atoms): 344 to 515 s each on 32 vCPUs (AMD EPYC, Intel Xeon).", "PBEsol forces on displaced atoms in VASP, 13 runs (40 atoms): 1,242 to 2,803 s each on 32 vCPUs (AMD EPYC, Intel Xeon).", "r²SCAN+rVV10 relaxation in VASP, 2 runs (40 atoms): 862 to 1,215 s each on 32 vCPUs (AMD EPYC, Intel Xeon).", "PBEsol permittivity and Born charges by perturbation theory in VASP, 2 runs (40 atoms): 2,621 to 4,296 s each on 32 vCPUs (AMD EPYC).", "r²SCAN+rVV10 forces on displaced atoms in VASP, 11 runs (40 atoms): 874 to 1,601 s each on 32 vCPUs (AMD EPYC, Intel Xeon).", "r²SCAN+rVV10 relaxation under constant forces in VASP, 6 runs (40 atoms): 773 to 1,988 s each on 32 vCPUs (AMD EPYC).", "r²SCAN+rVV10 levels on a fine mesh in VASP (40 atoms): 913 s on 32 vCPUs (AMD EPYC).", "PBEsol relaxation under constant forces in VASP, 3 runs (40 atoms): 375 to 1,262 s each on 32 vCPUs (AMD EPYC, Intel Xeon).", "PBEsol levels on a fine mesh in VASP, 2 runs (40 atoms): 912 to 938 s each on 32 vCPUs (AMD EPYC).", "LDA relaxation in VASP (40 atoms): 864 s on 32 vCPUs (Intel Xeon).", "LDA forces on displaced atoms in VASP, 4 runs (40 atoms): 501 to 1,753 s each on 32 vCPUs (AMD EPYC, Intel Xeon).", "LDA permittivity and Born charges by perturbation theory in VASP (40 atoms): 4,002 s on 32 vCPUs (AMD EPYC).", "LDA relaxation under constant forces in VASP, 3 runs (40 atoms): 781 to 1,265 s each on 32 vCPUs (AMD EPYC).", "LDA levels on a fine mesh in VASP (40 atoms): 612 s on 32 vCPUs (Intel Xeon).", "HSE06 single point in VASP, 3 runs (20 to 40 atoms): 371 to 1,652 s each on 32 vCPUs (AMD EPYC, Intel Xeon).", "dielectric-dependent hybrid single point in VASP (40 atoms): 1,052 s on 32 vCPUs (AMD EPYC).", "PBEsol relaxation in VASP, 4 runs (20 atoms): 125 to 316 s each on 16 vCPUs (AMD EPYC, Intel Xeon).", "PBEsol forces on displaced atoms in VASP, 4 runs (20 atoms): 845 to 1,289 s each on 16 vCPUs (AMD EPYC).", "r²SCAN+rVV10 relaxation in VASP, 3 runs (20 atoms): 293 to 1,237 s each on 16 vCPUs (AMD EPYC).", "PBEsol permittivity and Born charges by perturbation theory in VASP, 2 runs (20 atoms): 1,308 to 2,349 s each on 16 vCPUs (AMD EPYC).", "r²SCAN+rVV10 forces on displaced atoms in VASP, 6 runs (20 atoms): 593 to 982 s each on 16 vCPUs (AMD EPYC).", "LDA relaxation in VASP, 2 runs (20 atoms): 261 to 856 s each on 16 vCPUs (AMD EPYC).", "LDA forces on displaced atoms in VASP, 4 runs (20 atoms): 135 to 669 s each on 16 vCPUs (AMD EPYC).", "PBEsol levels on a fine mesh in VASP, 2 runs (20 atoms): 176 to 277 s each on 16 vCPUs (AMD EPYC)."]}